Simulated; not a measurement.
{"material": "amorphous SiO₂/largely crystalline HfO₂ with an oxide layer of 75% Ag and 25% Sr", "family": "dipole layers between amorphous silica and largely crystalline hafnia", "design": {"dopant": "Ag", "codopant": "Sr", "share": 25}, "added_cations_1e14_per_cm2": {"Ag": 5.44, "Sr": 1.81}, "method": "Learned potentials made this structure. NEP89 quenched the two films, and PET-MAD relaxed them, and then, with every mass set to 25 u, melted the middle of the stack at 5000 K, held it at 3200 K for 4.5 ps, cooled it to 1400 K in 9 ps and then to 100 K, and relaxed it. r²SCAN at 500 eV (PAW, Γ point, dipole correction) then relaxed it for up to 12 steps, towards 0.12 eV/Å. Atoms tagged 0 stayed where the potentials put them, and those tagged 2 moved as one body. The undoped stacks' and crystalline oxides' values were calculated beforehand in the DFT code, with the same PAW files. A threshold shift is the vacuum step of a blank, which is the same stack with a layer of HfO₂, less this stack's.", "check_against_measurements": "This method missed its check: for six elements, differences between mean shifts were 0.32 V off, where 0.25 was allowed and predicting no change gives 0.44. That supports a large change's direction, and not its size. The other quantities are unchecked. No measured shift was compared for Ag. Measured with Sr alone, in other stacks: the most negative of five caps of unknown dose (Kirsch et al., Applied Physics Letters, 2008), whose shifts were 0.25 to 0.6 V in size (Sivasubramani et al., VLSI Symposium 2007).", "limits": "There is no silicon channel, gate metal or fixed charge, and the layer was put at the interface by hand. The potentials have no explicit long-range electrostatics. PET-MAD's energies favour large dipoles more than r²SCAN's do, so it probably exaggerates differences between layers. The slab's free faces can set its gap. The melt's height is fixed by an assumed volume for each oxide, which the added thickness mostly repeats.", "note": "This is one small glass. Its step scatters from glass to glass by 0.6 to 1.2 V, depending on the layer, so only the mean of many is a prediction. A state's shares are as the DFT code divides it among the atoms, and another division would give other shares.", "zero_of_the_shifts": "The blank only adds HfO₂ to HfO₂, which should shift nothing, yet its vacuum step lies 0.26 ± 0.05 V from that of the stack with no layer, for an unknown cause. So the zero of these shifts is unsure by about that much, and those from the blank were mostly more negative than the measured ones.", "threshold_shift_of_all_cells_V": {"mean": -1.051, "standard_error": 0.075, "cells": 123, "mean_from_the_stack_with_no_layer": -0.787}, "r2SCAN": {"vacuum_step_hafnia_less_silica_eV": -1.437, "slab_gap_eV": 2.916, "highest_filled_state_shares": {"O": 0.39, "Si": 0.0, "Hf": 0.03, "Ag": 0.58, "Sr": 0.0}, "lowest_empty_state_shares": {"O": 0.45, "Si": 0.02, "Hf": 0.11, "Ag": 0.4, "Sr": 0.02}, "threshold_shift_V": 0.641, "largest_force_left_eV_per_angstrom": 0.095, "dopants": {"Ag": {"effective_coordination_number": 2.62, "oxygen_bond_angstrom": 2.23, "share_of_its_oxygens_on_Si": 0.31, "share_of_its_oxygens_on_Hf": 0.75}, "Sr": {"effective_coordination_number": 5.67, "oxygen_bond_angstrom": 2.567, "share_of_its_oxygens_on_Si": 0.27, "share_of_its_oxygens_on_Hf": 0.91}}, "Si_O_Si_bridges": 45, "oxygens_on_one_Si": 6, "O_O_bonds": 0}, "structure_from_the_learned_potentials": {"cell_angstrom": [10.5, 10.5, 29.0], "elements": "O Si O O Si O O O Si O O O Si Si O O Si O O Si Si Si O O O O O O O Si Si O O Si O Si Si O Si O O O O O O O Si O O Si O Si O Si O Si O O O Si O O O Si O O Si Si O O O O O O Hf O O Hf O Hf O Hf O O Hf O O O O O O Hf O O Hf Hf O O Hf O Hf O O O O O O Hf Hf Hf O Hf O Hf Hf O Hf O O O O Hf O O O Hf Hf O O Hf O O O Hf O O Hf O O O Hf O O O O Ag Ag Sr Sr O O Ag O Ag O Ag Ag", "tags": "1110100111100111100000000110110111001101000010001111101001101001000010112221222212112121221121211111221121111122211211221122122112221211122212211111111111111", "positions_angstrom": [[5.82, 7.566, 12.468], [2.194, 8.166, 11.717], [5.961, 6.128, 9.29], [5.727, 4.44, 7.486], [6.102, 8.206, 11.037], [9.86, 3.636, 6.087], [4.069, 10.345, 7.825], [9.511, 9.396, 10.568], [0.704, 1.669, 12.115], [6.861, 3.844, 9.853], [7.561, 7.681, 10.473], [3.89, 1.062, 5.483], [5.192, 7.603, 6.271], [6.026, 0.8, 10.988], [0.772, 5.241, 10.384], [3.255, 5.766, 9.341], [1.648, 6.184, 9.491], [2.062, 2.992, 5.835], [9.553, 6.292, 6.245], [6.739, 4.906, 8.644], [4.602, 10.347, 6.28], [10.162, 10.208, 6.713], [0.714, 2.523, 8.023], [4.682, 3.587, 5.399], [3.867, 2.398, 7.741], [0.699, 8.288, 12.397], [2.284, 1.617, 12.404], [0.279, 1.008, 5.915], [8.903, 2.312, 9.343], [8.512, 8.645, 9.535], [3.622, 2.554, 6.122], [1.895, 7.675, 10.211], [4.766, 1.045, 11.964], [9.989, 9.347, 12.126], [6.201, 0.14, 6.448], [4.479, 6.776, 9.114], [4.568, 7.455, 13.518], [0.14, 2.894, 12.998], [4.22, 1.172, 8.767], [3.129, 1.065, 9.946], [7.399, 4.626, 5.511], [4.439, 8.884, 5.573], [8.222, 4.952, 7.958], [5.248, 6.187, 5.476], [5.666, 1.225, 9.459], [1.017, 6.368, 7.952], [5.783, 4.693, 5.894], [9.318, 7.638, 8.58], [8.891, 4.45, 14.362], [9.051, 3.261, 13.293], [6.418, 9.769, 11.148], [3.254, 0.691, 11.523], [10.483, 0.31, 12.644], [8.778, 4.847, 6.411], [8.747, 9.073, 13.092], [7.301, 9.563, 6.95], [8.658, 9.953, 6.172], [8.427, 1.912, 13.95], [5.207, 6.516, 14.659], [10.303, 7.266, 7.336], [7.312, 1.659, 11.35], [10.142, 0.188, 8.267], [4.367, 7.405, 7.641], [7.959, 2.887, 10.522], [7.586, 9.566, 8.553], [0.325, 8.695, 6.682], [10.347, 1.604, 9.034], [0.586, 2.57, 6.407], [8.583, 3.73, 11.774], [6.732, 8.081, 6.548], [0.505, 1.602, 10.507], [4.742, 8.009, 10.163], [8.706, 9.478, 21.587], [5.206, 6.756, 21.786], [1.707, 8.23, 23.172], [9.987, 0.268, 15.758], [3.448, 1.834, 23.596], [10.453, 0.393, 22.066], [5.199, 4.226, 21.59], [10.453, 5.642, 22.073], [9.857, 2.816, 18.858], [5.208, 8.229, 23.176], [3.393, 0.019, 19.999], [10.061, 0.251, 19.952], [6.954, 0.392, 22.073], [2.855, 9.645, 11.726], [6.952, 1.831, 23.601], [7.02, 5.635, 19.989], [10.456, 9.525, 23.539], [1.704, 6.755, 21.784], [7.898, 8.442, 15.467], [8.494, 1.36, 18.986], [1.703, 1.506, 21.78], [7.129, 0.118, 20.003], [8.7, 2.978, 23.177], [2.091, 8.993, 19.525], [3.895, 8.163, 19.173], [1.727, 9.982, 17.859], [8.432, 10.436, 14.555], [8.635, 9.866, 17.978], [1.7, 2.977, 23.173], [6.959, 9.525, 23.549], [4.382, 8.821, 14.425], [3.412, 5.702, 19.91], [3.456, 7.085, 23.596], [0.048, 8.25, 19.076], [5.276, 4.578, 18.311], [5.176, 3.146, 19.6], [1.883, 4.499, 19.394], [5.354, 6.532, 19.073], [10.453, 1.83, 23.597], [3.454, 5.642, 22.071], [8.705, 6.756, 21.785], [5.955, 8.428, 15.82], [5.962, 1.226, 16.63], [8.703, 1.508, 21.784], [10.474, 9.384, 17.109], [5.285, 1.389, 18.606], [3.458, 9.528, 23.547], [10.457, 7.083, 23.6], [10.496, 5.325, 19.941], [8.63, 8.86, 19.654], [5.211, 9.476, 21.591], [5.204, 1.504, 21.787], [7.802, 1.802, 17.102], [8.707, 8.229, 23.174], [6.953, 5.641, 22.074], [6.669, 8.193, 19.473], [6.514, 0.039, 15.091], [3.453, 0.392, 22.07], [6.944, 4.274, 23.55], [1.71, 9.477, 21.586], [1.502, 4.21, 17.479], [5.2, 2.98, 23.175], [7.296, 2.898, 19.655], [8.545, 4.879, 17.45], [5.259, 9.838, 19.309], [8.695, 4.228, 21.592], [6.958, 7.082, 23.601], [1.701, 4.226, 21.59], [8.671, 4.469, 19.374], [10.446, 4.274, 23.547], [3.449, 4.277, 23.548], [5.784, 6.983, 17.216], [3.17, 7.228, 12.661], [2.423, 8.414, 15.267], [1.522, 1.564, 18.881], [6.402, 4.833, 16.03], [9.961, 3.079, 16.321], [5.378, 9.746, 17.28], [5.077, 2.759, 15.886], [9.336, 5.97, 10.987], [0.538, 7.885, 16.03], [9.988, 6.304, 16.92], [3.158, 2.963, 19.634], [3.231, 3.42, 16.602], [8.758, 6.68, 14.394]]}, "structure_after_r2SCAN": {"cell_angstrom": [10.5, 10.5, 29.0], "elements": "O Si O O Si O O O Si O O O Si Si O O Si O O Si Si Si O O O O O O O Si Si O O Si O Si Si O Si O O O O O O O Si O O Si O Si O Si O Si O O O Si O O O Si O O Si Si O O O O O O Hf O O Hf O Hf O Hf O O Hf O O O O O O Hf O O Hf Hf O O Hf O Hf O O O O O O Hf Hf Hf O Hf O Hf Hf O Hf O O O O Hf O O O Hf Hf O O Hf O O O Hf O O Hf O O O Hf O O O O Ag Ag Sr Sr O O Ag O Ag O Ag Ag", "tags": "1110100111100111100000000110110111001101000010001111101001101001000010112221222212112121221121211111221121111122211211221122122112221211122212211111111111111", "positions_angstrom": [[5.745, 7.62, 12.502], [2.154, 8.197, 11.674], [5.96, 6.124, 9.288], [5.727, 4.44, 7.486], [6.077, 8.221, 11.061], [9.86, 3.636, 6.087], [4.069, 10.345, 7.825], [9.475, 9.401, 10.58], [0.669, 1.655, 12.123], [6.842, 3.831, 9.838], [7.536, 7.688, 10.493], [3.89, 1.062, 5.483], [5.192, 7.603, 6.271], [6.015, 0.813, 10.976], [0.772, 5.33, 10.434], [3.239, 5.792, 9.36], [1.641, 6.239, 9.493], [2.062, 2.992, 5.835], [9.553, 6.292, 6.245], [6.739, 4.906, 8.644], [4.602, 10.347, 6.28], [10.162, 10.208, 6.713], [0.714, 2.523, 8.023], [4.682, 3.587, 5.399], [3.867, 2.398, 7.741], [0.667, 8.291, 12.364], [2.258, 1.64, 12.392], [0.279, 1.008, 5.915], [8.9, 2.321, 9.306], [8.497, 8.634, 9.541], [3.622, 2.554, 6.122], [1.88, 7.758, 10.145], [4.754, 1.097, 11.946], [9.944, 9.346, 12.143], [6.201, 0.14, 6.448], [4.479, 6.776, 9.114], [4.438, 7.412, 13.479], [0.063, 2.854, 13.011], [4.22, 1.172, 8.767], [3.121, 1.049, 9.938], [7.399, 4.626, 5.511], [4.439, 8.884, 5.573], [8.222, 4.952, 7.958], [5.248, 6.187, 5.476], [5.669, 1.221, 9.443], [1.017, 6.368, 7.952], [5.783, 4.693, 5.894], [9.318, 7.638, 8.58], [8.779, 4.424, 14.32], [8.971, 3.228, 13.264], [6.39, 9.784, 11.175], [3.239, 0.71, 11.522], [10.478, 0.289, 12.65], [8.778, 4.847, 6.411], [8.694, 9.063, 13.102], [7.301, 9.563, 6.95], [8.658, 9.953, 6.172], [8.3, 1.884, 13.894], [5.041, 6.438, 14.601], [10.303, 7.266, 7.336], [7.325, 1.645, 11.312], [10.142, 0.188, 8.267], [4.367, 7.405, 7.641], [7.955, 2.882, 10.488], [7.586, 9.566, 8.553], [0.325, 8.695, 6.682], [10.347, 1.604, 9.034], [0.586, 2.57, 6.407], [8.57, 3.727, 11.736], [6.732, 8.081, 6.548], [0.481, 1.59, 10.514], [4.744, 8.014, 10.154], [8.27, 9.477, 21.584], [4.771, 6.754, 21.783], [1.272, 8.228, 23.169], [9.654, 0.255, 15.799], [3.013, 1.832, 23.593], [10.017, 0.392, 22.063], [4.764, 4.225, 21.587], [10.018, 5.641, 22.07], [9.428, 2.804, 18.869], [4.773, 8.227, 23.174], [2.977, 0.003, 19.995], [9.601, 0.243, 19.948], [6.519, 0.39, 22.07], [2.862, 9.658, 11.753], [6.516, 1.83, 23.598], [6.602, 5.63, 19.98], [10.021, 9.523, 23.536], [1.269, 6.754, 21.781], [7.649, 8.408, 15.436], [8.059, 1.356, 18.968], [1.267, 1.504, 21.777], [6.71, 0.111, 19.995], [8.265, 2.977, 23.174], [1.695, 8.972, 19.532], [3.494, 8.156, 19.126], [1.328, 9.971, 17.882], [8.177, 10.409, 14.53], [8.226, 9.848, 17.957], [1.265, 2.976, 23.17], [6.524, 9.524, 23.546], [4.148, 8.736, 14.432], [2.966, 5.715, 19.905], [3.02, 7.084, 23.593], [-0.356, 8.256, 19.107], [4.846, 4.553, 18.319], [4.76, 3.119, 19.604], [1.46, 4.486, 19.408], [4.95, 6.53, 19.047], [10.017, 1.829, 23.594], [3.018, 5.641, 22.068], [8.27, 6.754, 21.782], [5.711, 8.402, 15.825], [5.583, 1.186, 16.601], [8.268, 1.507, 21.781], [10.101, 9.339, 17.125], [4.879, 1.372, 18.58], [3.023, 9.526, 23.544], [10.022, 7.081, 23.597], [10.066, 5.32, 19.943], [8.216, 8.868, 19.65], [4.776, 9.474, 21.588], [4.769, 1.503, 21.784], [7.384, 1.844, 17.087], [8.272, 8.228, 23.171], [6.518, 5.639, 22.071], [6.246, 8.192, 19.47], [6.266, 0.016, 15.083], [3.018, 0.39, 22.067], [6.508, 4.272, 23.548], [1.275, 9.475, 21.583], [1.101, 4.173, 17.496], [4.765, 2.978, 23.172], [6.875, 2.886, 19.678], [8.153, 4.878, 17.451], [4.847, 9.834, 19.285], [8.259, 4.226, 21.59], [6.522, 7.08, 23.598], [1.265, 4.225, 21.587], [8.254, 4.455, 19.376], [10.01, 4.272, 23.544], [3.014, 4.275, 23.545], [5.448, 6.95, 17.203], [3.096, 7.176, 12.558], [2.174, 8.286, 15.276], [1.101, 1.566, 18.888], [6.03, 4.755, 16.061], [9.598, 3.046, 16.339], [5.047, 9.713, 17.254], [4.668, 2.697, 15.871], [9.352, 5.997, 11.085], [0.257, 7.857, 16.068], [9.608, 6.286, 16.879], [2.744, 2.958, 19.676], [2.828, 3.392, 16.589], [8.459, 6.632, 14.323]]}, "run_times": ["melt and quench of 2 cells with the learned potential PET-MAD, 64 runs (157 atoms): 2,708 to 5,599 s each on 4 vCPUs (AMD EPYC, Intel Xeon).", "r²SCAN relaxation, 125 runs (157 atoms): 108 to 845 s each on 16 vCPUs (AMD EPYC, Intel Xeon).", "HSE06 single point, 4 runs (157 atoms): 424 to 968 s each on 16 vCPUs (AMD EPYC, Intel Xeon)."]}